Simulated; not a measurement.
{"material": "YGe on diamond(110)", "family": "contacts to diamond", "design": {"semiconductor": "diamond", "face": "(110)", "contact": "YGe", "termination": null}, "name": "YGe on diamond(110)", "semiconductor": "diamond", "semiconductor_face": "(110)", "contact": "YGe", "contact_structure": "CrB type", "contact_space_group": "Cmcm", "spin": "none, so any magnetic order is left out", "terminating_element": null, "segregated_element": null, "method": "Periodic cells of alternating semiconductor and contact, each with two interfaces and its own orientation of the contact, which takes the strain. The learned potential PET-MAD chose each cell's endings and arrangement. Our DFT code then relaxed all but the semiconductor's middle in r²SCAN (PAW, 480 eV). A barrier joins r²SCAN's Fermi level to the bulk's HSE06 band edges through the electrostatic potential in that middle, with spin–orbit coupling in the valence edge. It and the interface energy are means of the cell's two interfaces. The interface energy is against the bulk semiconductor and the strained contact, whose strain energy is the learned potential's, at the chemical potentials given, which are in the middle of any range that is left free, and against the pure element for any added atoms. That with no reservoir has each cell at the potentials that favour it least, of those that the two crystals allow. A relaxation has settled once its forces are under 0.12 eV/Å and the next step promises under 0.03 eV, or once they are under 0.35 eV/Å and two steps have gained under 0.03 eV.", "check_against_measurements": {"summary": "This method failed its comparison with measurements on such contacts. Against published hole barriers of 38 contacts on bare or terminated diamond, it was 0.62 eV off (root mean square), and 0.31 eV too high on average. The difference between two contacts or terminations was 0.66 eV off, which ties with the 0.67 eV of predicting none. Compounds and interface energies are unchecked. That comparison came before terminated faces were made to keep their order, and a rerun of most of those cases was no better. The calculated gap is 5.30 eV, against a measured 5.47 (as quoted by Baumann and Nemanich, Journal of Applied Physics 83, 2072, 1998). So these values are this method's, and aren't known to be a real contact's.", "properties": {}}, "notes": ["with one cell, the barrier is that of the arrangement found, and another search could give a different one", "every interface is clean and at 0 K; the search lets the outer 3 to 4 Å of each crystal mix, which for a reactive metal can take up most or all of the contact, as that may be only 11 Å thick", "the search is short and can miss the lowest arrangement, and the barriers have no image lowering or band bending", "the k-mesh is shifted to leave out the zone's centre, so states at a band's very edge aren't sampled; a negative barrier means that the Fermi level lies in the band, and its size is rough", "VASP supplied the band edges' small steps from the k-mesh to the true extrema, and the spin–orbit shift"], "electron_barrier_eV": 4.36, "hole_barrier_eV": 0.94, "hse06_band_gap_eV": 5.3, "interface_energy_J_per_m2": 3.72, "interface_energy_with_no_reservoir_J_per_m2": 3.72, "values_are": "means over the cells", "cells_without_a_result": 0, "barrier_standard_error_eV": 0.14, "barrier_standard_error_is": "from the 0.14 eV by which such a contact's cells usually scatter", "chemical_potentials_against_the_elements_eV": {"C": 0.0, "Y": -1.0, "Ge": -1.0}, "cells": [{"contact_face": "(010)", "contact_strains_percent": [3.9, 1.7], "area_angstrom2": 53.8, "formula": "C144Ge18Y18", "electron_barrier_eV": 4.36, "hole_barrier_eV": 0.94, "interface_energy_J_per_m2": 3.72, "k_mesh": [6, 2, 1], "largest_force_eV_per_angstrom": 0.296, "relaxation_settled": true, "thickest_mixed_layer_angstrom": 0.0, "contact_atoms": 36, "contact_atoms_over_3.6_angstrom_from_the_semiconductors": 24, "structure_from_the_learned_potential": {"lattice_angstrom": [[2.518, 3.561, 0.0], [-10.071, 7.121, 0.0], [5.848, -2.384, 31.105]], "species": ["Y", "Y", "Y", "Y", "Y", "Ge", "Y", "Ge", "Ge", "C", "C", "C", "C", "C", "C", "C", "C", "C", "C", "C", "C", "C", "C", "C", "C", "C", "C", "C", "C", "C", "C", "C", "C", "C", "C", "C", "C", "C", "C", "C", "C", "C", "C", "C", "C", "C", "C", "C", "C", "C", "C", "C", "C", "C", "C", "C", "C", "C", "C", "C", "C", "C", "C", "C", "C", "C", "C", "C", "C", "C", "C", "C", "C", "C", "C", "C", "C", "C", "C", "C", "C", "C", "C", "C", "C", "C", "C", "C", "C", "C", "C", "C", "C", "C", "C", "C", "C", "C", "C", "C", "C", "C", "C", "C", "C", "C", "C", "C", "C", "C", "C", "C", "C", "C", "C", "C", "C", "C", "C", "C", "C", "C", "C", "C", "C", "C", "C", "C", "C", "C", "C", "C", "C", "C", "C", "C", "C", "C", "C", "C", "C", "C", "C", "C", "C", "C", "C", "C", "C", "C", "C", "C", "C", "Ge", "Ge", "Y", "Ge", "Y", "Y", "Y", "Y", "Y", "Ge", "Ge", "Ge", "Ge", "Ge", "Ge", "Y", "Y", "Y", "Y", "Y", "Y", "Ge", "Ge", "Ge", "Ge", "Ge", "Ge"], "cartesian_positions_angstrom": [[-6.922, 5.794, -11.54], [-3.557, 3.442, -11.348], [-0.204, 1.014, -11.362], [-3.967, 6.566, -9.007], [-7.367, 8.578, -9.012], [-6.925, 5.792, -8.86], [-0.627, 4.008, -8.818], [-3.661, 3.696, -8.446], [-0.116, 0.764, -8.443], [-1.228, 1.843, -6.944], [-2.558, 2.61, -6.947], [-3.781, 5.35, -6.909], [-2.478, 6.164, -6.913], [-7.563, 9.778, -6.91], [1.204, 1.844, -6.908], [-6.307, 8.948, -6.902], [-7.565, 6.189, -6.892], [-5.035, 6.181, -6.905], [-6.302, 5.389, -6.884], [-1.262, 5.288, -6.884], [-0.007, 2.727, -6.877], [-7.561, 7.164, -5.707], [-3.784, 7.967, -5.704], [-6.306, 8.014, -5.694], [-5.043, 7.119, -5.697], [-5.036, 3.551, -5.692], [-8.828, 8.02, -5.682], [-3.77, 4.424, -5.668], [-2.52, 3.55, -5.663], [-0.022, 0.026, -5.669], [-1.272, 0.901, -5.662], [-1.27, 4.435, -5.644], [-0.009, 3.585, -5.64], [-6.294, 5.337, -4.42], [-7.551, 6.237, -4.419], [-6.289, 8.902, -4.409], [-7.551, 9.795, -4.408], [-5.04, 6.233, -4.411], [-3.781, 5.338, -4.407], [-2.525, 6.231, -4.404], [-2.526, 2.662, -4.401], [-8.81, 8.907, -4.401], [-1.26, 1.787, -4.398], [-1.271, 5.336, -4.388], [0.002, 2.677, -4.389], [-7.553, 7.121, -3.147], [-6.294, 8.011, -3.147], [-2.518, 7.121, -3.147], [-3.777, 4.451, -3.147], [-5.036, 7.121, -3.147], [-3.777, 8.011, -3.147], [-2.518, 3.561, -3.147], [-1.259, 4.451, -3.147], [-7.553, 10.682, -3.147], [-8.812, 8.011, -3.147], [0.0, 3.561, -3.147], [-1.259, 0.89, -3.147], [-6.294, 8.902, -1.888], [-7.553, 6.231, -1.888], [-3.777, 5.341, -1.888], [-2.518, 6.231, -1.888], [-6.294, 5.341, -1.888], [-5.036, 6.231, -1.888], [-1.259, 5.341, -1.888], [-2.518, 2.67, -1.888], [-8.812, 8.902, -1.888], [-7.553, 9.792, -1.888], [-1.259, 1.78, -1.888], [0.0, 2.67, -1.888], [-7.553, 7.121, -0.629], [-6.294, 8.011, -0.629], [-2.518, 7.121, -0.629], [-3.777, 4.451, -0.629], [-5.036, 7.121, -0.629], [-3.777, 8.011, -0.629], [-2.518, 3.561, -0.629], [-1.259, 4.451, -0.629], [-7.553, 10.682, -0.629], [-8.812, 8.011, -0.629], [0.0, 3.561, -0.629], [1.259, 4.451, -0.629], [-6.294, 8.902, 0.629], [-7.553, 6.231, 0.629], [-3.777, 5.341, 0.629], [-2.518, 6.231, 0.629], [-6.294, 5.341, 0.629], [-5.036, 6.231, 0.629], [-1.259, 5.341, 0.629], [-2.518, 2.67, 0.629], [-8.812, 8.902, 0.629], [-7.553, 9.792, 0.629], [-1.259, 1.78, 0.629], [0.0, 2.67, 0.629], [-7.553, 7.121, 1.888], [-6.294, 8.011, 1.888], [-2.518, 7.121, 1.888], [-3.777, 4.451, 1.888], [-5.036, 7.121, 1.888], [-3.777, 8.011, 1.888], [-2.518, 3.561, 1.888], [-1.259, 4.451, 1.888], [-7.553, 10.682, 1.888], [-8.812, 8.011, 1.888], [0.0, 3.561, 1.888], [1.259, 4.451, 1.888], [-6.294, 8.902, 3.147], [-7.553, 6.231, 3.147], [-3.777, 5.341, 3.147], [-2.518, 6.231, 3.147], [-6.294, 5.341, 3.147], [-5.036, 6.231, 3.147], [-1.259, 5.341, 3.147], [-2.518, 2.67, 3.147], [-8.812, 8.902, 3.147], [-7.553, 9.792, 3.147], [-1.259, 1.78, 3.147], [0.0, 2.67, 3.147], [-5.04, 7.112, 4.389], [-3.778, 4.456, 4.385], [-2.52, 3.567, 4.399], [-6.295, 8.002, 4.4], [-0.001, 3.558, 4.408], [-1.257, 4.452, 4.402], [-5.043, 3.57, 4.398], [-7.56, 7.124, 4.403], [-3.787, 8.008, 4.4], [-8.827, 8.012, 4.411], [-0.011, -0.007, 4.418], [1.25, 4.452, 4.416], [-5.046, 6.21, 5.64], [-3.788, 5.359, 5.637], [-6.301, 5.335, 5.658], [-1.283, 5.364, 5.663], [-7.55, 6.213, 5.664], [-2.533, 6.241, 5.656], [-6.292, 8.89, 5.68], [-0.014, 2.67, 5.689], [-2.537, 2.68, 5.682], [1.252, 1.779, 5.697], [-1.27, 1.821, 5.703], [-7.56, 9.747, 5.7], [-3.794, 4.505, 6.872], [-5.043, 7.071, 6.875], [-0.019, 3.607, 6.896], [1.246, 4.402, 6.885], [-0.014, 0.036, 6.885], [-1.269, 4.443, 6.907], [-8.827, 7.961, 6.902], [-2.577, 3.632, 6.904], [-7.57, 7.135, 6.905], [-6.262, 7.943, 6.907], [-3.824, 7.959, 6.943], [-5.015, 3.624, 6.94], [-7.458, 5.475, 8.441], [-1.393, 6.088, 8.438], [-4.435, 5.77, 8.816], [1.872, 3.996, 8.863], [-1.084, 3.22, 9.003], [-7.765, 8.335, 9.01], [-1.487, 6.342, 11.339], [-4.843, 8.773, 11.353], [1.878, 3.995, 11.54], [-1.083, 3.41, 12.049], [-4.426, 5.781, 11.947], [-7.762, 8.148, 12.067], [0.62, 2.211, 13.832], [-2.763, 4.593, 13.74], [-6.092, 6.961, 13.783], [0.167, 5.193, 14.351], [-3.171, 7.558, 14.317], [-6.491, 9.915, 14.389], [0.635, 2.208, 16.75], [-2.776, 4.607, 16.71], [-6.096, 6.963, 16.779], [0.182, 5.194, 17.269], [-3.176, 7.563, 17.314], [-6.507, 9.932, 17.355], [1.883, 3.997, 19.044], [-1.507, 6.376, 19.026], [-4.846, 8.746, 19.138]]}, "structure_relaxed_in_r2scan": {"lattice_angstrom": [[2.518, 3.561, 0.0], [-10.071, 7.121, 0.0], [5.855, -2.399, 31.132]], "species": ["Y", "Y", "Y", "Y", "Y", "Ge", "Y", "Ge", "Ge", "C", "C", "C", "C", "C", "C", "C", "C", "C", "C", "C", "C", "C", "C", "C", "C", "C", "C", "C", "C", "C", "C", "C", "C", "C", "C", "C", "C", "C", "C", "C", "C", "C", "C", "C", "C", "C", "C", "C", "C", "C", "C", "C", "C", "C", "C", "C", "C", "C", "C", "C", "C", "C", "C", "C", "C", "C", "C", "C", "C", "C", "C", "C", "C", "C", "C", "C", "C", "C", "C", "C", "C", "C", "C", "C", "C", "C", "C", "C", "C", "C", "C", "C", "C", "C", "C", "C", "C", "C", "C", "C", "C", "C", "C", "C", "C", "C", "C", "C", "C", "C", "C", "C", "C", "C", "C", "C", "C", "C", "C", "C", "C", "C", "C", "C", "C", "C", "C", "C", "C", "C", "C", "C", "C", "C", "C", "C", "C", "C", "C", "C", "C", "C", "C", "C", "C", "C", "C", "C", "C", "C", "C", "C", "C", "Ge", "Ge", "Y", "Ge", "Y", "Y", "Y", "Y", "Y", "Ge", "Ge", "Ge", "Ge", "Ge", "Ge", "Y", "Y", "Y", "Y", "Y", "Y", "Ge", "Ge", "Ge", "Ge", "Ge", "Ge"], "cartesian_positions_angstrom": [[-6.928, 5.8, -11.553], [-3.574, 3.439, -11.364], [-0.197, 1.028, -11.385], [-3.97, 6.585, -9.032], [-7.362, 8.573, -9.049], [-6.924, 5.801, -8.797], [-0.621, 4.022, -8.817], [-3.678, 3.727, -8.382], [-0.096, 0.738, -8.382], [-1.232, 1.837, -6.929], [-2.56, 2.619, -6.931], [-3.777, 5.356, -6.913], [-2.476, 6.178, -6.913], [-7.565, 9.778, -6.916], [1.206, 1.833, -6.915], [-6.304, 8.959, -6.898], [-7.563, 6.196, -6.866], [-5.041, 6.174, -6.893], [-6.306, 5.383, -6.864], [-1.263, 5.29, -6.875], [-0.008, 2.724, -6.877], [-7.556, 7.16, -5.691], [-3.786, 7.973, -5.695], [-6.303, 8.016, -5.69], [-5.044, 7.121, -5.691], [-5.035, 3.556, -5.688], [-8.823, 8.021, -5.68], [-3.766, 4.434, -5.663], [-2.515, 3.548, -5.665], [-0.02, 0.02, -5.668], [-1.272, 0.904, -5.667], [-1.266, 4.433, -5.643], [-0.006, 3.583, -5.645], [-6.292, 5.337, -4.418], [-7.553, 6.233, -4.415], [-6.294, 8.905, -4.41], [-7.558, 9.792, -4.408], [-5.037, 6.231, -4.412], [-3.774, 5.344, -4.405], [-2.516, 6.234, -4.41], [-2.524, 2.663, -4.403], [-8.82, 8.908, -4.405], [-1.26, 1.787, -4.404], [-1.266, 5.334, -4.392], [-0.003, 2.68, -4.395], [-7.553, 7.121, -3.147], [-6.294, 8.011, -3.147], [-2.518, 7.121, -3.147], [-3.777, 4.451, -3.147], [-5.036, 7.121, -3.147], [-3.777, 8.011, -3.147], [-2.518, 3.561, -3.147], [-1.259, 4.451, -3.147], [-7.553, 10.682, -3.147], [-8.812, 8.011, -3.147], [0.0, 3.561, -3.147], [-1.259, 0.89, -3.147], [-6.294, 8.902, -1.888], [-7.553, 6.231, -1.888], [-3.777, 5.341, -1.888], [-2.518, 6.231, -1.888], [-6.294, 5.341, -1.888], [-5.036, 6.231, -1.888], [-1.259, 5.341, -1.888], [-2.518, 2.67, -1.888], [-8.812, 8.902, -1.888], [-7.553, 9.792, -1.888], [-1.259, 1.78, -1.888], [0.0, 2.67, -1.888], [-7.553, 7.121, -0.629], [-6.294, 8.011, -0.629], [-2.518, 7.121, -0.629], [-3.777, 4.451, -0.629], [-5.036, 7.121, -0.629], [-3.777, 8.011, -0.629], [-2.518, 3.561, -0.629], [-1.259, 4.451, -0.629], [-7.553, 10.682, -0.629], [-8.812, 8.011, -0.629], [0.0, 3.561, -0.629], [1.259, 4.451, -0.629], [-6.294, 8.902, 0.629], [-7.553, 6.231, 0.629], [-3.777, 5.341, 0.629], [-2.518, 6.231, 0.629], [-6.294, 5.341, 0.629], [-5.036, 6.231, 0.629], [-1.259, 5.341, 0.629], [-2.518, 2.67, 0.629], [-8.812, 8.902, 0.629], [-7.553, 9.792, 0.629], [-1.259, 1.78, 0.629], [0.0, 2.67, 0.629], [-7.553, 7.121, 1.888], [-6.294, 8.011, 1.888], [-2.518, 7.121, 1.888], [-3.777, 4.451, 1.888], [-5.036, 7.121, 1.888], [-3.777, 8.011, 1.888], [-2.518, 3.561, 1.888], [-1.259, 4.451, 1.888], [-7.553, 10.682, 1.888], [-8.812, 8.011, 1.888], [0.0, 3.561, 1.888], [1.259, 4.451, 1.888], [-6.294, 8.902, 3.147], [-7.553, 6.231, 3.147], [-3.777, 5.341, 3.147], [-2.518, 6.231, 3.147], [-6.294, 5.341, 3.147], [-5.036, 6.231, 3.147], [-1.259, 5.341, 3.147], [-2.518, 2.67, 3.147], [-8.812, 8.902, 3.147], [-7.553, 9.792, 3.147], [-1.259, 1.78, 3.147], [0.0, 2.67, 3.147], [-5.039, 7.115, 4.392], [-3.778, 4.461, 4.393], [-2.524, 3.568, 4.403], [-6.291, 8.01, 4.408], [-0.002, 3.565, 4.407], [-1.261, 4.453, 4.407], [-5.038, 3.571, 4.401], [-7.552, 7.126, 4.405], [-3.783, 8.006, 4.401], [-8.817, 8.009, 4.412], [-0.004, -0.002, 4.414], [1.253, 4.454, 4.416], [-5.04, 6.213, 5.642], [-3.779, 5.363, 5.642], [-6.289, 5.329, 5.662], [-1.273, 5.365, 5.664], [-7.539, 6.214, 5.663], [-2.527, 6.245, 5.661], [-6.294, 8.9, 5.681], [-0.005, 2.675, 5.684], [-2.522, 2.683, 5.679], [1.252, 1.779, 5.691], [-1.259, 1.82, 5.691], [-7.565, 9.753, 5.689], [-3.78, 4.503, 6.87], [-5.038, 7.069, 6.876], [-0.003, 3.617, 6.89], [1.258, 4.411, 6.862], [-0.005, 0.035, 6.862], [-1.264, 4.437, 6.908], [-8.818, 7.956, 6.896], [-2.566, 3.618, 6.908], [-7.556, 7.138, 6.912], [-6.253, 7.96, 6.91], [-3.814, 7.96, 6.925], [-5.004, 3.618, 6.924], [-7.475, 5.497, 8.376], [-1.374, 6.066, 8.374], [-4.445, 5.751, 8.812], [1.885, 3.995, 8.793], [-1.077, 3.21, 9.028], [-7.756, 8.344, 9.046], [-1.477, 6.351, 11.359], [-4.854, 8.764, 11.382], [1.878, 3.991, 11.549], [-1.082, 3.398, 12.016], [-4.426, 5.779, 11.906], [-7.763, 8.151, 12.054], [0.621, 2.207, 13.876], [-2.755, 4.593, 13.751], [-6.096, 6.956, 13.805], [0.171, 5.191, 14.346], [-3.17, 7.556, 14.33], [-6.492, 9.911, 14.406], [0.633, 2.199, 16.785], [-2.776, 4.601, 16.724], [-6.098, 6.956, 16.8], [0.182, 5.184, 17.255], [-3.172, 7.556, 17.325], [-6.512, 9.918, 17.38], [1.886, 3.994, 19.112], [-1.503, 6.362, 19.074], [-4.843, 8.734, 19.222]]}}], "run_times": ["structure search with the learned potential PET-MAD (180 atoms): 1,054 s on 16 vCPUs (AMD EPYC).", "r²SCAN relaxation in our DFT code (180 atoms): 264 s on 16 vCPUs (AMD EPYC).", "r²SCAN single point in our DFT code (180 atoms): 133 s on 16 vCPUs (AMD EPYC)."]}